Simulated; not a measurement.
{"material": "amorphous SiO₂/largely crystalline HfO₂ with an oxide layer of 75% Yb and 25% Sr", "family": "dipole layers between amorphous silica and largely crystalline hafnia", "design": {"dopant": "Yb", "codopant": "Sr", "share": 25}, "added_cations_1e14_per_cm2": {"Sr": 1.81, "Yb": 5.44}, "method": "Learned potentials made this structure. NEP89 quenched the two films, and PET-MAD relaxed them, and then, with every mass set to 25 u, melted the middle of the stack at 5000 K, held it at 3200 K for 4.5 ps, cooled it to 1400 K in 9 ps and then to 100 K, and relaxed it. r²SCAN in VASP at 420 eV (PAW, Γ point, dipole correction) then relaxed it for up to 12 steps, towards 0.12 eV/Å. Atoms tagged 0 stayed where the potentials put them, and those tagged 2 moved as one body. A threshold shift is the vacuum step of a blank, which is the same stack with a layer of HfO₂, less this stack's. The learned potential is poor for open 4f shells, so it melted Lu in place of Yb, and only the DFT relaxation tells the two apart. There Yb is trivalent, with its 4f electrons held in the core, so their levels are left out of the gap. Our DFT code has no PAW file of Eu, Gd or Yb with 4f in the core, so VASP calculated these cells. The undoped ones are our DFT code's.", "check_against_measurements": "This method missed its check: for six elements, differences between mean shifts were 0.32 V off, where 0.25 was allowed and predicting no change gives 0.44. That supports a large change's direction, and not its size. The other quantities are unchecked. Measured with Sr alone, in other stacks: the most negative of five caps of unknown dose (Kirsch et al., Applied Physics Letters, 2008), whose shifts were 0.25 to 0.6 V in size (Sivasubramani et al., VLSI Symposium 2007). No measured shift was compared for Yb.", "limits": "There is no silicon channel, gate metal or fixed charge, and the layer was put at the interface by hand. The potentials have no explicit long-range electrostatics. PET-MAD's energies favour large dipoles more than r²SCAN's do, so it probably exaggerates differences between layers. The slab's free faces can set its gap. The melt's height is fixed by an assumed volume for each oxide, which the added thickness mostly repeats.", "note": "This is one small glass. Its step scatters from glass to glass by 0.6 to 1.2 V, depending on the layer, so only the mean of many is a prediction. A state's shares are of its weight inside VASP's PAW spheres, and another division would give other shares.", "zero_of_the_shifts": "The blank only adds HfO₂ to HfO₂, which should shift nothing, yet its vacuum step lies 0.26 ± 0.05 V from that of the stack with no layer, for an unknown cause. So the zero of these shifts is unsure by about that much, and those from the blank were mostly more negative than the measured ones.", "threshold_shift_of_all_cells_V": {"mean": -0.468, "standard_error": 0.078, "cells": 127, "mean_from_the_stack_with_no_layer": -0.205}, "r2SCAN": {"vacuum_step_hafnia_less_silica_eV": -0.702, "slab_gap_eV": 4.32, "highest_filled_state_shares": {"O": 0.88, "Si": 0.0, "Hf": 0.09, "Sr": 0.0, "Yb": 0.03}, "lowest_empty_state_shares": {"O": 0.14, "Si": 0.0, "Hf": 0.85, "Sr": 0.0, "Yb": 0.01}, "threshold_shift_V": -0.4, "largest_force_left_eV_per_angstrom": 1.531, "dopants": {"Sr": {"effective_coordination_number": 5.56, "oxygen_bond_angstrom": 2.559, "share_of_its_oxygens_on_Si": 0.83, "share_of_its_oxygens_on_Hf": 0.17}, "Yb": {"effective_coordination_number": 5.37, "oxygen_bond_angstrom": 2.207, "share_of_its_oxygens_on_Si": 0.5, "share_of_its_oxygens_on_Hf": 0.46}}, "Si_O_Si_bridges": 41, "oxygens_on_one_Si": 14, "O_O_bonds": 0}, "structure_from_the_learned_potentials": {"cell_angstrom": [10.5, 10.5, 29.0], "elements": "O Si O Si O O Si Si O Si O Si O O O O Si O O O O Si Si O O O Si O O O O O Si O O O O Si O O O O Si O O Si Si Si O O O Si O O Si O O O O O O Si Si O O O O O Si Si Si Si O O O O O Hf O Hf O Hf O O O O Hf O O O Hf O O O Hf Hf O O O O O Hf O O O Hf O O O O O Hf Hf Hf Hf Hf Hf O O Hf O O O O Hf Hf O Hf O O Hf O Hf O O O O Hf Hf Hf O O O O O O O Sr Yb O Yb Yb O O Yb O O O O O Yb Yb Sr", "tags": "1100011110000011101010000110011010101000100101000000110010011111111111001212111211112212122112111112212212221221121221222122121222221111221212111111111111111111111", "positions_angstrom": [[2.525, 9.201, 11.071], [5.464, 6.352, 12.444], [5.775, 4.204, 5.492], [0.482, 7.724, 6.135], [7.397, 4.171, 7.502], [3.021, 3.36, 9.761], [7.897, 1.278, 10.341], [4.574, 0.579, 15.115], [7.703, 5.583, 17.782], [7.151, 4.893, 6.055], [1.87, 5.605, 8.37], [2.647, 4.184, 8.381], [4.549, 8.046, 6.393], [10.038, 4.964, 7.366], [7.14, 2.528, 9.602], [5.619, 6.103, 10.845], [5.742, 7.267, 9.761], [0.224, 9.252, 5.591], [7.311, 7.805, 9.821], [6.677, 8.81, 7.506], [3.876, 6.469, 12.63], [1.114, 0.074, 6.043], [10.056, 5.0, 5.735], [2.691, 8.866, 8.296], [0.391, 0.531, 7.412], [1.325, 6.268, 12.242], [2.565, 5.743, 13.187], [0.072, 7.45, 7.711], [1.223, 1.496, 5.262], [10.317, 5.894, 9.976], [0.879, 2.265, 13.782], [8.544, 4.627, 5.231], [3.267, 9.447, 9.714], [0.797, 4.043, 5.255], [2.752, 3.183, 16.504], [3.434, 2.932, 5.546], [7.084, 10.364, 9.86], [5.918, 7.465, 7.024], [4.088, 4.281, 7.645], [10.306, 6.548, 5.253], [5.521, 7.71, 15.16], [8.363, 1.619, 7.597], [0.286, 5.98, 8.391], [2.166, 1.858, 11.597], [2.669, 10.062, 6.097], [9.121, 6.284, 14.125], [9.507, 0.617, 8.219], [7.537, 9.067, 8.852], [5.611, 6.534, 8.316], [2.092, 7.518, 6.083], [8.942, 9.605, 8.324], [4.738, 3.371, 6.449], [0.34, 3.886, 11.678], [9.447, 1.128, 9.8], [7.131, 2.637, 7.986], [1.788, 3.089, 7.508], [10.39, 7.055, 14.733], [5.706, 2.26, 7.219], [6.842, 6.506, 6.087], [9.301, 5.829, 12.556], [4.811, 8.648, 9.907], [1.48, 3.038, 12.522], [6.579, 8.33, 14.064], [6.236, 5.363, 13.412], [7.888, 7.366, 14.346], [4.77, 1.65, 11.256], [7.595, 1.331, 11.911], [3.333, 0.594, 9.439], [3.4, 1.892, 10.459], [0.076, 5.494, 11.552], [1.808, 2.898, 5.871], [3.081, 8.616, 6.731], [2.607, 4.128, 12.98], [2.008, 9.049, 23.765], [7.068, 8.329, 18.859], [5.508, 9.047, 23.761], [3.341, 8.359, 19.479], [0.118, 6.376, 19.566], [8.526, 2.212, 15.778], [3.759, 2.65, 23.327], [1.763, 2.709, 19.76], [3.544, 1.567, 19.694], [0.429, 8.01, 18.236], [9.126, 7.723, 19.932], [3.761, 4.119, 21.936], [7.261, 4.118, 21.945], [4.796, 3.231, 16.85], [2.017, 6.606, 23.71], [1.914, 0.19, 20.127], [0.258, 4.122, 21.948], [7.258, 2.645, 23.332], [0.406, 2.595, 17.566], [5.443, 0.518, 19.98], [9.008, 6.605, 23.716], [3.834, 6.458, 19.452], [0.134, 1.532, 19.471], [4.577, 10.459, 13.611], [9.005, 5.284, 20.157], [2.007, 5.539, 20.047], [2.012, 3.798, 23.757], [7.263, 1.393, 21.746], [8.958, 9.223, 18.643], [3.767, 6.648, 21.751], [0.251, 1.396, 21.75], [8.6, 5.056, 15.074], [5.511, 5.237, 22.233], [0.256, 9.368, 21.951], [7.262, 6.646, 21.754], [3.004, 0.664, 15.417], [3.757, 9.368, 21.944], [9.007, 3.797, 23.765], [1.886, 3.989, 18.146], [3.701, 6.853, 16.209], [3.76, 7.899, 23.338], [2.055, 9.436, 18.454], [0.258, 7.901, 23.345], [9.009, 5.238, 22.241], [3.507, 0.323, 18.115], [5.51, 1.354, 23.697], [7.259, 7.898, 23.341], [3.758, 1.393, 21.745], [9.015, 0.194, 20.103], [7.261, 9.365, 21.947], [5.51, 6.604, 23.711], [0.288, 8.484, 16.023], [0.257, 2.65, 23.335], [8.946, 2.648, 19.273], [5.51, 10.481, 22.228], [0.261, 6.648, 21.759], [9.007, 9.049, 23.769], [2.007, 10.485, 22.234], [5.506, 3.796, 23.758], [7.4, 6.476, 19.573], [7.46, 0.182, 18.059], [5.056, 5.027, 16.139], [3.98, 3.28, 18.762], [2.007, 1.358, 23.702], [9.007, 10.485, 22.235], [7.25, 1.574, 19.467], [2.012, 5.238, 22.235], [6.491, 2.746, 18.02], [9.005, 1.355, 23.708], [0.16, 5.106, 18.01], [5.57, 5.647, 20.074], [5.504, 10.252, 16.211], [2.534, 6.148, 14.742], [4.948, 7.312, 17.792], [7.455, 3.219, 13.64], [1.186, 1.621, 15.758], [2.401, 8.435, 16.583], [7.705, 0.304, 15.903], [5.378, 9.469, 18.207], [5.997, 7.967, 12.578], [0.274, 0.024, 18.071], [8.936, 3.718, 17.343], [5.345, 2.065, 15.236], [8.904, 8.995, 16.592], [0.487, 10.112, 15.048], [7.113, 9.839, 13.993], [2.921, 5.77, 17.713], [6.83, 6.103, 15.946], [5.844, 10.46, 11.948], [2.09, 10.284, 13.088]]}, "structure_after_r2SCAN": {"cell_angstrom": [10.5, 10.5, 29.0], "elements": "O Si O Si O O Si Si O Si O Si O O O O Si O O O O Si Si O O O Si O O O O O Si O O O O Si O O O O Si O O Si Si Si O O O Si O O Si O O O O O O Si Si O O O O O Si Si Si Si O O O O O Hf O Hf O Hf O O O O Hf O O O Hf O O O Hf Hf O O O O O Hf O O O Hf O O O O O Hf Hf Hf Hf Hf Hf O O Hf O O O O Hf Hf O Hf O O Hf O Hf O O O O Hf Hf Hf O O O O O O O Sr Yb O Yb Yb O O Yb O O O O O Yb Yb Sr", "tags": "1100011110000011101010000110011010101000100101000000110010011111111111001212111211112212122112111112212212221221121221222122121222221111221212111111111111111111111", "positions_angstrom": [[2.171, 8.877, 10.916], [4.696, 6.159, 12.234], [5.775, 4.204, 5.492], [0.482, 7.724, 6.135], [7.397, 4.171, 7.502], [2.959, 3.316, 9.734], [7.817, 1.224, 10.352], [3.722, 0.669, 14.625], [6.693, 5.238, 17.383], [7.151, 4.893, 6.055], [1.87, 5.605, 8.37], [2.647, 4.184, 8.381], [4.549, 8.046, 6.393], [10.038, 4.964, 7.366], [7.13, 2.522, 9.599], [5.572, 6.054, 10.856], [5.744, 7.225, 9.781], [0.224, 9.252, 5.591], [7.284, 7.819, 9.848], [6.677, 8.81, 7.506], [3.184, 5.858, 11.784], [1.114, 0.074, 6.043], [10.056, 5.0, 5.735], [2.691, 8.866, 8.296], [0.391, 0.531, 7.412], [0.619, 6.204, 12.103], [1.976, 5.674, 12.816], [0.072, 7.45, 7.711], [1.223, 1.496, 5.262], [9.997, 5.86, 9.79], [0.183, 2.081, 13.402], [8.544, 4.627, 5.231], [3.172, 9.266, 9.803], [0.797, 4.043, 5.255], [1.782, 2.991, 16.132], [3.434, 2.932, 5.546], [6.989, 10.37, 9.75], [5.918, 7.465, 7.024], [4.088, 4.281, 7.645], [10.306, 6.548, 5.253], [4.926, 7.72, 15.231], [8.363, 1.619, 7.597], [0.286, 5.98, 8.391], [1.932, 1.873, 11.538], [2.669, 10.062, 6.097], [8.317, 6.049, 13.712], [9.507, 0.617, 8.219], [7.537, 9.067, 8.852], [5.611, 6.534, 8.316], [2.092, 7.518, 6.083], [8.942, 9.605, 8.324], [4.738, 3.371, 6.449], [-0.063, 3.751, 11.326], [9.389, 1.076, 9.832], [7.131, 2.637, 7.986], [1.788, 3.089, 7.508], [9.591, 6.805, 14.319], [5.706, 2.26, 7.219], [6.842, 6.506, 6.087], [8.595, 5.519, 12.17], [4.731, 8.551, 9.948], [0.955, 2.945, 12.346], [5.748, 8.19, 13.866], [5.23, 5.214, 13.389], [7.062, 7.147, 13.809], [4.721, 2.166, 11.429], [7.354, 1.211, 11.868], [3.607, 0.409, 10.02], [3.328, 2.004, 10.646], [-0.494, 5.331, 11.329], [1.808, 2.898, 5.871], [3.081, 8.616, 6.731], [1.874, 4.095, 13.006], [0.955, 8.763, 23.292], [6.047, 7.937, 18.127], [4.455, 8.761, 23.287], [0.952, 7.588, 19.468], [-0.814, 6.286, 19.15], [7.585, 2.115, 15.345], [2.706, 2.363, 22.854], [0.737, 2.354, 19.345], [2.502, 1.217, 19.238], [-0.822, 7.75, 17.615], [8.061, 7.511, 19.505], [2.708, 3.833, 21.463], [6.207, 3.832, 21.472], [3.785, 3.199, 16.563], [0.964, 6.32, 23.236], [0.889, -0.097, 19.689], [-0.795, 3.836, 21.475], [6.205, 2.359, 22.858], [-0.582, 2.338, 17.167], [4.454, 0.2, 19.502], [7.955, 6.319, 23.243], [2.589, 6.248, 19.173], [-0.906, 1.244, 19.063], [3.856, 10.579, 13.122], [8.037, 5.094, 19.705], [0.952, 5.045, 19.636], [0.959, 3.512, 23.283], [6.209, 1.106, 21.272], [7.907, 8.939, 18.142], [2.714, 6.361, 21.277], [-0.802, 1.11, 21.277], [7.784, 4.862, 14.684], [4.458, 4.95, 21.76], [-0.797, 9.081, 21.478], [6.208, 6.359, 21.281], [2.16, 0.492, 14.974], [2.704, 9.081, 21.471], [7.953, 3.51, 23.291], [0.856, 3.722, 17.814], [2.784, 6.776, 16.032], [2.707, 7.612, 22.864], [0.905, 9.065, 18.071], [-0.795, 7.614, 22.871], [7.955, 4.951, 21.767], [2.488, -0.149, 17.772], [4.456, 1.067, 23.224], [6.205, 7.611, 22.868], [2.704, 1.106, 21.272], [7.96, -0.097, 19.659], [6.207, 9.078, 21.473], [4.457, 6.317, 23.237], [-0.723, 8.315, 15.543], [-0.796, 2.363, 22.862], [7.936, 2.394, 18.838], [4.456, 10.195, 21.754], [-0.793, 6.362, 21.286], [7.953, 8.762, 23.296], [0.954, 10.198, 21.76], [4.453, 3.509, 23.284], [6.392, 6.208, 19.128], [6.544, -0.015, 17.6], [4.114, 5.079, 16.083], [2.907, 2.98, 18.394], [0.954, 1.071, 23.228], [7.954, 10.199, 21.761], [6.244, 1.33, 19.068], [0.958, 4.952, 21.761], [5.36, 2.446, 17.694], [7.951, 1.068, 23.234], [-0.798, 4.905, 17.631], [4.477, 5.5, 19.589], [4.716, 10.379, 15.676], [2.238, 6.419, 14.169], [3.33, 7.649, 17.833], [6.372, 3.039, 13.286], [0.313, 1.401, 15.386], [1.257, 8.178, 16.161], [6.915, 0.188, 15.475], [4.515, 9.447, 17.613], [4.824, 7.776, 12.592], [-0.755, -0.274, 17.688], [8.027, 3.516, 16.935], [4.284, 2.221, 14.828], [7.882, 8.809, 16.065], [-0.44, 9.98, 14.629], [6.335, 9.661, 13.581], [1.918, 5.527, 17.342], [6.01, 5.859, 15.504], [5.373, 10.561, 11.673], [1.347, 10.074, 12.768]]}, "run_times": ["melt and quench of 2 cells with the learned potential PET-MAD, 64 runs (163 atoms): 2,283 to 5,986 s each on 4 vCPUs (AMD EPYC, Intel Xeon).", "r²SCAN relaxation in VASP, 127 runs (163 atoms): 1,312 to 5,011 s each on 16 vCPUs (AMD EPYC, Intel Xeon).", "HSE06 single point in VASP, 4 runs (163 atoms): 970 to 1,998 s each on 16 vCPUs (AMD EPYC)."]}